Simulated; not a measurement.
{"series": "SiClF3* → SiClF2* + F*, on the clean faces of conductors", "what_changes": "the face", "about": "These values are gathered from the members' own records, and the series may have further members that aren't given here. A pair of members is compared in the methods that have both. The methods disagree on it if two put it in opposite orders, each by more than any stated margin, and it's otherwise too close to tell if one is within that margin. Signs are counted likewise. A percentage is null where the mean size is within the margin. Agreement between methods doesn't show that they're right.", "quantities": [{"quantity": "the reaction's energy, in eV", "methods_and_checks": ["Plane-wave PAW DFT. rev-vdW-DF2 made the structures and vibrations, from starts that learned potentials proposed, and r²SCAN+rVV10, optB88-vdW and RPBE are single points on those structures. optB88-vdW is close kin to rev-vdW-DF2, so their agreement shows little, and RPBE has no dispersion, so it binds large fragments too weakly. A star marks what is adsorbed. Each fragment is alone in its cell on a clean face, where a film that grows is crowded and rough. Energies are electronic, with no zero-point energy unless they say so. Against 9 binding energies of H, O and small molecules on Ru, Rh and Ir, derived from measurements, the mean absolute error was 0.33 eV (29% of the mean size) in rev-vdW-DF2, 0.49 (43%) in r²SCAN+rVV10, 0.33 (29%) in optB88-vdW and 0.29 (25%) in RPBE. In rev-vdW-DF2, all of them were too strong. RPBE's error is mostly that of NH₃ and two alkanes, which it binds too weakly or not at all. In rev-vdW-DF2, 7 differences between them of over 0.2 eV (0.61 on average) were 25% off, and 100% had the right sign. So rev-vdW-DF2 missed our pass mark (0.2 eV and 25%, with differences under 50% off and 85% right in sign). Trends between faces are barely tested. No measured case had a halogen, a precursor or a large ligand, or was on Mo or a compound."], "members": [{"member": "C49-TiSi₂(021)", "note": "SiClF3* is taken as it lands from the gas, with no full bond from its Si to the slab. A form with one may be much lower, and may be the one in which it lands on another face.", "rev-vdW-DF2": -0.49, "r²SCAN+rVV10": -0.56, "optB88-vdW": -0.46, "RPBE": -0.1}, {"member": "C54-TiSi₂(111)", "note": "SiClF3* is taken as it lands from the gas, with no full bond from its Si to the slab. A form with one may be much lower, and may be the one in which it lands on another face.", "rev-vdW-DF2": -0.21, "r²SCAN+rVV10": -0.06, "optB88-vdW": -0.17, "RPBE": 0.03}, {"member": "C54-TiSi₂(131)", "note": "SiClF3* is taken as it lands from the gas, with no full bond from its Si to the slab. A form with one may be much lower, and may be the one in which it lands on another face.", "rev-vdW-DF2": -1.82, "r²SCAN+rVV10": -1.79, "optB88-vdW": -1.75, "RPBE": -1.51}, {"member": "CoSi(100)", "note": "SiClF3* is taken as it lands from the gas, with no full bond from its Si to the slab. A form with one may be much lower, and may be the one in which it lands on another face.", "rev-vdW-DF2": -0.68, "r²SCAN+rVV10": -0.63, "optB88-vdW": -0.66, "RPBE": -0.52}, {"member": "CoSi₂(110)", "note": "SiClF3* is taken as it lands from the gas, with no full bond from its Si to the slab. A form with one may be much lower, and may be the one in which it lands on another face.", "rev-vdW-DF2": -0.48, "r²SCAN+rVV10": -0.46, "optB88-vdW": -0.44, "RPBE": -0.16}, {"member": "CoSi₂(111)", "note": "SiClF3* is taken as it lands from the gas, with no full bond from its Si to the slab. A form with one may be much lower, and may be the one in which it lands on another face.", "rev-vdW-DF2": -0.48, "r²SCAN+rVV10": -0.58, "optB88-vdW": -0.41, "RPBE": -0.14}, {"member": "CsCl-type RuSi(110)", "note": "SiClF3* is taken as it lands from the gas, with no full bond from its Si to the slab. A form with one may be much lower, and may be the one in which it lands on another face.", "rev-vdW-DF2": -0.58, "r²SCAN+rVV10": -0.5, "RPBE": -0.22}, {"member": "HfSi(210)", "note": "SiClF3* is taken as it lands from the gas, with no full bond from its Si to the slab. A form with one may be much lower, and may be the one in which it lands on another face.", "rev-vdW-DF2": -1.4, "r²SCAN+rVV10": -1.21, "optB88-vdW": -1.4, "RPBE": -1.08}, {"member": "IrSi(011)", "note": "SiClF3* is taken as it lands from the gas, with no full bond from its Si to the slab. A form with one may be much lower, and may be the one in which it lands on another face.", "rev-vdW-DF2": -1.44, "r²SCAN+rVV10": -1.67, "optB88-vdW": -1.32, "RPBE": -1.13}, {"member": "MnP-type RhSi(011)", "note": "SiClF3* is taken as it lands from the gas, with no full bond from its Si to the slab. A form with one may be much lower, and may be the one in which it lands on another face.", "rev-vdW-DF2": -1.14, "r²SCAN+rVV10": -1.2, "optB88-vdW": -1.07, "RPBE": -0.8}, {"member": "Mo₃Si(110)", "note": "SiClF3* is taken as it lands from the gas, with no full bond from its Si to the slab. A form with one may be much lower, and may be the one in which it lands on another face.", "rev-vdW-DF2": -0.75, "r²SCAN+rVV10": -0.56, "optB88-vdW": -0.71, "RPBE": -0.43}, {"member": "Mo₅Si₃(110)", "note": "SiClF3* is taken as it lands from the gas, with no full bond from its Si to the slab. A form with one may be much lower, and may be the one in which it lands on another face.", "rev-vdW-DF2": -0.54, "r²SCAN+rVV10": -0.48, "optB88-vdW": -0.49, "RPBE": -0.09}, {"member": "NbSi₂(10-12)", "note": "SiClF3* is taken as it lands from the gas, with no full bond from its Si to the slab. A form with one may be much lower, and may be the one in which it lands on another face.", "rev-vdW-DF2": -0.42, "r²SCAN+rVV10": -0.34, "optB88-vdW": -0.33, "RPBE": 0.11}, {"member": "NiSi(010)", "note": "SiClF3* is taken as it lands from the gas, with no full bond from its Si to the slab. A form with one may be much lower, and may be the one in which it lands on another face.", "rev-vdW-DF2": -0.86, "r²SCAN+rVV10": -1.04, "optB88-vdW": -0.82, "RPBE": -0.49}, {"member": "NiSi(111)", "note": "SiClF3* is taken as it lands from the gas, with no full bond from its Si to the slab. A form with one may be much lower, and may be the one in which it lands on another face.", "rev-vdW-DF2": -1.12, "r²SCAN+rVV10": -1.25, "optB88-vdW": -1.12, "RPBE": -0.95}, {"member": "NiSi₂(111)", "note": "SiClF3* is taken as it lands from the gas, with no full bond from its Si to the slab. A form with one may be much lower, and may be the one in which it lands on another face.", "rev-vdW-DF2": -0.64, "r²SCAN+rVV10": -0.72, "optB88-vdW": -0.65, "RPBE": -0.49}, {"member": "PtSi(011)", "note": "SiClF3* is taken as it lands from the gas, with no full bond from its Si to the slab. A form with one may be much lower, and may be the one in which it lands on another face.", "rev-vdW-DF2": -1.14, "r²SCAN+rVV10": -1.34, "optB88-vdW": -1.1, "RPBE": -1.09}, {"member": "TaSi₂(10-12)", "note": "SiClF3* is taken as it lands from the gas, with no full bond from its Si to the slab. A form with one may be much lower, and may be the one in which it lands on another face.", "rev-vdW-DF2": -0.33, "r²SCAN+rVV10": -0.23, "optB88-vdW": -0.3, "RPBE": -0.1}, {"member": "Ti₅Si₃(0001)", "note": "SiClF3* has no spin in r²SCAN+rVV10, which would make the slab a stronger magnet. Its energy includes rev-vdW-DF2's change with spin less the clean slab's, of -0.02 eV. SiClF3* had the program's warning on its electronic state: unconfirmed state. F* has no spin in r²SCAN+rVV10, which would make the slab a stronger magnet. Its energy includes rev-vdW-DF2's change with spin less the clean slab's, of -0.04 eV. F* had the program's warning on its electronic state: changed order, unconfirmed state. SiClF2* has no spin in r²SCAN+rVV10, which would make the slab a stronger magnet. Its energy includes rev-vdW-DF2's change with spin less the clean slab's, of -0.01 eV. SiClF2* had the program's warning on its electronic state: unconfirmed state.", "rev-vdW-DF2": -1.43, "r²SCAN+rVV10": -1.42, "optB88-vdW": -1.42, "RPBE": -1.3}, {"member": "ZrSi₂(021)", "note": "SiClF3* is taken as it lands from the gas, with no full bond from its Si to the slab. A form with one may be much lower, and may be the one in which it lands on another face.", "rev-vdW-DF2": -0.89, "r²SCAN+rVV10": -0.94, "optB88-vdW": -0.84, "RPBE": -0.43}, {"member": "hexagonal MoSi₂(10-11)", "note": "SiClF3* is taken as it lands from the gas, with no full bond from its Si to the slab. A form with one may be much lower, and may be the one in which it lands on another face.", "rev-vdW-DF2": -0.32, "r²SCAN+rVV10": -0.3, "RPBE": 0.12}, {"member": "tetragonal MoSi₂(110)", "note": "SiClF3* is taken as it lands from the gas, with no full bond from its Si to the slab. A form with one may be much lower, and may be the one in which it lands on another face.", "rev-vdW-DF2": -0.65, "r²SCAN+rVV10": -0.44, "optB88-vdW": -0.63, "RPBE": -0.41}, {"member": "tetragonal MoSi₂(112)", "note": "SiClF3* is taken as it lands from the gas, with no full bond from its Si to the slab. A form with one may be much lower, and may be the one in which it lands on another face.", "rev-vdW-DF2": -1.02, "r²SCAN+rVV10": -1.08, "optB88-vdW": -1.03, "RPBE": -0.98}, {"member": "tetragonal WSi₂(112)", "note": "SiClF3* is taken as it lands from the gas, with no full bond from its Si to the slab. A form with one may be much lower, and may be the one in which it lands on another face.", "rev-vdW-DF2": -1.11, "r²SCAN+rVV10": -1.19, "optB88-vdW": -1.11, "RPBE": -1.05}, {"member": "δ-Ni₂Si(100)", "note": "SiClF3* is taken as it lands from the gas, with no full bond from its Si to the slab. A form with one may be much lower, and may be the one in which it lands on another face.", "rev-vdW-DF2": -0.42, "r²SCAN+rVV10": -0.33, "optB88-vdW": -0.41, "RPBE": -0.27}]}, {"quantity": "the barrier, as the rise from the reactants to the highest of them, the top and the products, in eV", "methods_and_checks": ["Plane-wave PAW DFT. rev-vdW-DF2 made the structures and vibrations, from starts that learned potentials proposed, and r²SCAN+rVV10, optB88-vdW and RPBE are single points on those structures. optB88-vdW is close kin to rev-vdW-DF2, so their agreement shows little, and RPBE has no dispersion, so it binds large fragments too weakly. A star marks what is adsorbed. Each fragment is alone in its cell on a clean face, where a film that grows is crowded and rough. Energies are electronic, with no zero-point energy unless they say so. Against 15 barriers of small molecules on Ru, Rh, Ir and NiAl, derived from measurements (three are those of functionals that match molecular beams, one of them RPBE), the mean absolute error was 0.41 eV (46% of the mean size) in rev-vdW-DF2, 0.50 (55%) in r²SCAN+rVV10, 0.35 (39%) in optB88-vdW and 0.16 (18%) in RPBE. On average rev-vdW-DF2 put the 7 from the gas 0.56 eV (77%) too low, the 5 splittings on the surface 0.29 eV (31%) too low and the 3 recombinations 0.28 eV (22%) too high. In rev-vdW-DF2, 29 differences between them of over 0.2 eV (0.87 on average) were 58% off, and 86% had the right sign. So rev-vdW-DF2 missed our pass mark (0.2 eV and 25%, with differences under 50% off and 85% right in sign). RPBE met it. Trends between faces are barely tested. No measured case had a halogen, a precursor or a large ligand, or was on Mo or a silicide."], "members": [{"member": "C49-TiSi₂(021)", "note": "SiClF3* is taken as it lands from the gas, with no full bond from its Si to the slab. A form with one may be much lower, and may be the one in which it lands on another face.", "rev-vdW-DF2": 0.53, "r²SCAN+rVV10": 0.58, "optB88-vdW": 0.53, "RPBE": 0.86}, {"member": "C54-TiSi₂(111)", "note": "The reactants are still whole on both sides of this saddle, so it only changes how they're bound. SiClF3* is taken as it lands from the gas, with no full bond from its Si to the slab. A form with one may be much lower, and may be the one in which it lands on another face.", "rev-vdW-DF2": 0.78, "r²SCAN+rVV10": 0.85, "optB88-vdW": 0.8, "RPBE": 1.08}, {"member": "C54-TiSi₂(131)", "note": "The reactants are still whole on both sides of this saddle, so it only changes how they're bound. SiClF3* is taken as it lands from the gas, with no full bond from its Si to the slab. A form with one may be much lower, and may be the one in which it lands on another face.", "rev-vdW-DF2": 0.25, "optB88-vdW": 0.25, "RPBE": 0.44}, {"member": "CoSi(100)", "note": "On the lowest proposed path DFT couldn't converge this step's saddle, so the barrier is only an estimate, which may be too high or too low. SiClF3* is taken as it lands from the gas, with no full bond from its Si to the slab. A form with one may be much lower, and may be the one in which it lands on another face.", "rev-vdW-DF2": 0.6, "r²SCAN+rVV10": 0.73, "RPBE": 0.88}, {"member": "CoSi₂(110)", "note": "SiClF3* is taken as it lands from the gas, with no full bond from its Si to the slab. A form with one may be much lower, and may be the one in which it lands on another face.", "rev-vdW-DF2": 0.86, "r²SCAN+rVV10": 0.83, "optB88-vdW": 0.92, "RPBE": 1.29}, {"member": "CoSi₂(111)", "note": "SiClF3* is taken as it lands from the gas, with no full bond from its Si to the slab. A form with one may be much lower, and may be the one in which it lands on another face.", "rev-vdW-DF2": 1.06, "r²SCAN+rVV10": 1.12, "optB88-vdW": 1.1, "RPBE": 1.37}, {"member": "CsCl-type RuSi(110)", "note": "The saddle's mode hardly changes the reacting F–Si distance, so it's mainly another motion, such as a turn, a slide or an approach to the slab. SiClF3* is taken as it lands from the gas, with no full bond from its Si to the slab. A form with one may be much lower, and may be the one in which it lands on another face.", "rev-vdW-DF2": 0.84, "r²SCAN+rVV10": 0.96, "optB88-vdW": 0.89, "RPBE": 1.34}, {"member": "HfSi(210)", "note": "The reactants are still whole on both sides of this saddle, so it only changes how they're bound. SiClF3* is taken as it lands from the gas, with no full bond from its Si to the slab. A form with one may be much lower, and may be the one in which it lands on another face.", "r²SCAN+rVV10": 0.28, "optB88-vdW": 0.28, "RPBE": 0.43}, {"member": "IrSi(011)", "note": "SiClF3* is taken as it lands from the gas, with no full bond from its Si to the slab. A form with one may be much lower, and may be the one in which it lands on another face.", "rev-vdW-DF2": 0.65, "optB88-vdW": 0.71, "RPBE": 1.01}, {"member": "MnP-type RhSi(011)", "note": "SiClF3* is taken as it lands from the gas, with no full bond from its Si to the slab. A form with one may be much lower, and may be the one in which it lands on another face.", "rev-vdW-DF2": 0.73, "r²SCAN+rVV10": 0.73, "RPBE": 1.06}, {"member": "Mo₃Si(110)", "note": "SiClF3* is taken as it lands from the gas, with no full bond from its Si to the slab. A form with one may be much lower, and may be the one in which it lands on another face.", "r²SCAN+rVV10": 0.77, "optB88-vdW": 0.66, "RPBE": 1.06}, {"member": "Mo₅Si₃(110)", "note": "The reactants are still whole on both sides of this saddle, so it only changes how they're bound. SiClF3* is taken as it lands from the gas, with no full bond from its Si to the slab. A form with one may be much lower, and may be the one in which it lands on another face.", "rev-vdW-DF2": 0.79, "r²SCAN+rVV10": 0.83, "optB88-vdW": 0.81, "RPBE": 1.07}, {"member": "NbSi₂(10-12)", "note": "SiClF3* is taken as it lands from the gas, with no full bond from its Si to the slab. A form with one may be much lower, and may be the one in which it lands on another face.", "rev-vdW-DF2": 0.72, "r²SCAN+rVV10": 0.74, "optB88-vdW": 0.73, "RPBE": 0.91}, {"member": "NiSi(010)", "note": "SiClF3* is taken as it lands from the gas, with no full bond from its Si to the slab. A form with one may be much lower, and may be the one in which it lands on another face.", "rev-vdW-DF2": 0.74, "r²SCAN+rVV10": 0.73, "optB88-vdW": 0.77, "RPBE": 1.04}, {"member": "NiSi(111)", "note": "The saddle's mode hardly changes the reacting Si–F distance, so it's mainly another motion, such as a turn, a slide or an approach to the slab. SiClF3* is taken as it lands from the gas, with no full bond from its Si to the slab. A form with one may be much lower, and may be the one in which it lands on another face.", "rev-vdW-DF2": 0.67, "r²SCAN+rVV10": 0.77, "optB88-vdW": 0.66, "RPBE": 0.92}, {"member": "NiSi₂(111)", "note": "SiClF3* is taken as it lands from the gas, with no full bond from its Si to the slab. A form with one may be much lower, and may be the one in which it lands on another face.", "rev-vdW-DF2": 0.95, "r²SCAN+rVV10": 1.08, "optB88-vdW": 0.92, "RPBE": 1.25}, {"member": "PtSi(011)", "note": "SiClF3* is taken as it lands from the gas, with no full bond from its Si to the slab. A form with one may be much lower, and may be the one in which it lands on another face.", "rev-vdW-DF2": 0.91, "r²SCAN+rVV10": 0.94, "optB88-vdW": 0.94, "RPBE": 1.06}, {"member": "TaSi₂(10-12)", "note": "The saddle's mode hardly changes the reacting Si–F distance, so it's mainly another motion, such as a turn, a slide or an approach to the slab. SiClF3* is taken as it lands from the gas, with no full bond from its Si to the slab. A form with one may be much lower, and may be the one in which it lands on another face.", "rev-vdW-DF2": 0.62, "r²SCAN+rVV10": 0.66, "RPBE": 1.01}, {"member": "Ti₅Si₃(0001)", "note": "SiClF3* has no spin in r²SCAN+rVV10, which would make the slab a stronger magnet. Its energy includes rev-vdW-DF2's change with spin less the clean slab's, of -0.02 eV. SiClF3* had the program's warning on its electronic state: unconfirmed state. F* has no spin in r²SCAN+rVV10, which would make the slab a stronger magnet. Its energy includes rev-vdW-DF2's change with spin less the clean slab's, of -0.04 eV. F* had the program's warning on its electronic state: changed order, unconfirmed state. SiClF2* has no spin in r²SCAN+rVV10, which would make the slab a stronger magnet. Its energy includes rev-vdW-DF2's change with spin less the clean slab's, of -0.01 eV. SiClF2* had the program's warning on its electronic state: unconfirmed state. The top has no spin in r²SCAN+rVV10, which would make the slab a stronger magnet. Its energy includes rev-vdW-DF2's change with spin less the clean slab's, of -0.02 eV. The top had the program's warning on its electronic state: unconfirmed state. ", "rev-vdW-DF2": 0.12, "r²SCAN+rVV10": 0.19, "optB88-vdW": 0.11, "RPBE": 0.09}, {"member": "ZrSi₂(021)", "note": "The saddle's mode hardly changes the reacting F–Si distance, so it's mainly another motion, such as a turn, a slide or an approach to the slab. SiClF3* is taken as it lands from the gas, with no full bond from its Si to the slab. A form with one may be much lower, and may be the one in which it lands on another face.", "rev-vdW-DF2": 0.35, "r²SCAN+rVV10": 0.38, "optB88-vdW": 0.35, "RPBE": 0.65}, {"member": "hexagonal MoSi₂(10-11)", "note": "SiClF3* is taken as it lands from the gas, with no full bond from its Si to the slab. A form with one may be much lower, and may be the one in which it lands on another face.", "rev-vdW-DF2": 0.92, "r²SCAN+rVV10": 1.03, "optB88-vdW": 0.95, "RPBE": 1.15}, {"member": "tetragonal MoSi₂(110)", "note": "SiClF3* is taken as it lands from the gas, with no full bond from its Si to the slab. A form with one may be much lower, and may be the one in which it lands on another face.", "rev-vdW-DF2": 0.54, "r²SCAN+rVV10": 0.67, "optB88-vdW": 0.54, "RPBE": 0.8}, {"member": "tetragonal MoSi₂(112)", "note": "On the lowest proposed path DFT couldn't converge this step's saddle, so the barrier is only an estimate, which may be too high or too low. SiClF3* is taken as it lands from the gas, with no full bond from its Si to the slab. A form with one may be much lower, and may be the one in which it lands on another face.", "rev-vdW-DF2": 0.75, "r²SCAN+rVV10": 0.87, "optB88-vdW": 0.73, "RPBE": 1.02}, {"member": "tetragonal WSi₂(112)", "note": "SiClF3* is taken as it lands from the gas, with no full bond from its Si to the slab. A form with one may be much lower, and may be the one in which it lands on another face.", "rev-vdW-DF2": 0.74, "r²SCAN+rVV10": 0.85, "optB88-vdW": 0.72, "RPBE": 0.9}, {"member": "δ-Ni₂Si(100)", "note": "SiClF3* is taken as it lands from the gas, with no full bond from its Si to the slab. A form with one may be much lower, and may be the one in which it lands on another face.", "r²SCAN+rVV10": 0.89, "optB88-vdW": 0.79, "RPBE": 1.05}]}]}